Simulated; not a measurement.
{"formula": "Sc2S3", "space_group": "R-3", "property": "dielectric response", "method": {"name": "r²SCAN perturbation theory, at 0 K", "program": "dft", "known_error": "In our tests against measurements, in r²SCAN, electronic permittivities over 5, in transition metals' compounds, were typically 16% too high (12 crystals), and static ones under 20 in those compounds were 13% off (10, mostly measured at room temperature)."}, "notes": ["The indices and the reflectance, at normal incidence, hold well below the gap and above the vibrations, and the polarisability is by Clausius and Mossotti's relation. A single permittivity is a mean over directions, and the single index and the reflectance follow from the mean electronic permittivity. The principal indices are listed lowest first, and the birefringence is their spread.", "Tensors have x along a and y in the plane of a and b, and a Born tensor is that of the atom at its site's listed position, with a row for each direction of the field. An element's sites are numbered in the structure's order.", "The listed frequencies are harmonic, at Γ and transverse, with each degenerate set given once. Stability away from Γ wasn't calculated.", "The remaining notes are on the crystal's structure and ground state.", "The gap in r²SCAN is typically 20 to 30% too narrow, by our tests."], "caution": "Some of these results are doubtful; see the notes after them.", "values": {"static_permittivity": 18.8, "electronic_permittivity": 6.95, "ionic_permittivity": 11.8, "refractive_index": 2.64, "principal_refractive_indices": [2.555, 2.676, 2.676], "birefringence": 0.122, "reflectance_below_the_gap": 0.203, "electronic_polarisability_Å3_per_formula_unit": 17.3, "static_permittivity_tensor": [[19.4, 0, 0], [0, 19.4, 0], [0, 0, 17.6]], "electronic_permittivity_tensor": [[7.16, 0, 0], [0, 7.16, 0], [0, 0, 6.53]], "born_charges_e": [{"site": "Sc1", "mean": 4.69, "tensor": [[3.61, -0.04, 0], [0.04, 3.61, 0], [0, 0, 6.84]]}, {"site": "Sc2", "mean": 4.02, "tensor": [[4.77, -0.55, 0], [0.55, 4.77, 0], [0, 0, 2.52]]}, {"site": "Sc3", "mean": 3.5, "tensor": [[4.1, 0.3, 0], [-0.3, 4.1, 0], [0, 0, 2.3]]}, {"site": "S", "mean": -2.62, "tensor": [[-2.67, 0.31, 0.37], [0.32, -2.85, -0.84], [0.43, -0.86, -2.33]]}], "infrared_active_frequencies_cm-1": [131, 138, 185, 204, 245, 250, 266, 303, 311, 350], "permittivity_that_each_adds": [0.03, 0.27, 1.89, 2.8, 3.67, 0.24, 1.8, 0.52, 0.48, 0.15], "other_optical_frequencies_cm-1": [158, 188, 215, 250, 254, 270, 304, 353], "highest_polar_longitudinal_frequency_cm-1": 407}, "structure": {"cell": {"a": 6.425, "c": 18.255}, "sites": [["Sc", "3a", 0, 0, 0], ["Sc", "3b", 0, 0, 0.5], ["Sc", "6c", 0, 0, 0.1816], ["S", "18f", 0.0121, 0.3202, 0.0884]], "relaxed_in": "r²SCAN", "starting_structure": "a calculated one from the Alexandria database"}, "ground_state": {"method": "r²SCAN", "program": "dft", "energy_above_hull_meV_per_atom": 22, "magnetic_order": "none"}, "notes_on_the_results": {"notes": ["The k-mesh may be coarse for the vibrations. It wasn't refined further, since a small error in their forces would change the static permittivity by under 4%.", "Of the 11.8 that the ions add to the mean permittivity, 3.67 comes from the vibration at 245 cm⁻¹ (kinetic energy 58% S and 42% Sc), 2.80 from that at 204 cm⁻¹ (61% Sc and 39% S) and 1.89 from that at 185 cm⁻¹ (76% S and 24% Sc). The lowest vibration that adds 0.1 or more is at 138 cm⁻¹ (87% Sc and 13% S), and adds 0.27. The polar vibrations' mean frequency, weighted by what each adds and taken over inverse squares, is 222 cm⁻¹.", "The lowest optical vibration's kinetic energy is 71% Sc and 29% S, and the highest one's 99% S.", "The structure's symmetry forbids piezoelectricity.", "The remaining notes are on the crystal's structure and ground state.", "The crystal lies 22 meV per atom above another structure of this formula, one from the Materials Project in space group Fddd."]}, "run_times": {"this_property": ["r²SCAN DFPT Γ-point phonons, permittivity and Born charges with their ground state (10 atoms, 81 k-points, further k-points of its own for the field's response): 25 s on 16 vCPUs (AMD EPYC)."]}}